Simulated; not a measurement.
{"formula": "BaAu2As2", "space_group": "C2/m", "property": "electric field gradients and quadrupole couplings", "method": {"name": "r²SCAN", "program": "dft", "known_error": "These runs use's own PAW data, which differ from the ground state's."}, "notes": ["The gradients are for atoms at rest. Vzz is the tensor's principal value of largest size. A coupling is the size of eQVzz/h, for the isotope's tabulated quadrupole moment Q (Stone, IAEA, INDC(NDS)-0833, 2021).", "Spin–orbit coupling is left out, which can move the gradients at and beside Au. In our tests it moved some heavy elements' by next to nothing, and Bi's in Bi₂Se₃ by over half."], "caution": "Some of these results are doubtful; see the notes after them.", "values": {"sites": {"Ba": {"Vzz_1e21_V_per_m2": -3.63, "asymmetry": 0.99, "isotope": "137Ba", "quadrupole_coupling_size_MHz": 20.7, "highest_NQR_line_MHz": 11.9}, "Au": {"Vzz_1e21_V_per_m2": -7.84, "asymmetry": 0.39, "Vzz_axis": "along b (towards a neighbouring Au)", "isotope": "197Au", "quadrupole_coupling_size_MHz": 104, "highest_NQR_line_MHz": 53.2}, "As": {"Vzz_1e21_V_per_m2": 15.9, "asymmetry": 0.57, "isotope": "75As", "quadrupole_coupling_size_MHz": 119, "highest_NQR_line_MHz": 62.7}}}, "structure": {"cell": {"a": 6.912, "b": 6.589, "c": 6.165, "beta": 123.57}, "sites": [["Ba", "2a", 0, 0, 0], ["Au", "4h", 0, 0.2155, 0.5], ["As", "4i", 0.4144, 0, 0.7514]], "relaxed_in": "r²SCAN", "starting_structure": "a calculated one from the Alexandria database"}, "ground_state": {"method": "r²SCAN", "program": "dft", "energy_above_hull_meV_per_atom": 90, "magnetic_order": "none"}, "notes_on_the_results": {"notes": ["By Löwdin's projections in the DFT code, Au's d orbitals hold 9.68 electrons, and dxy + dx²−y² − (dxz + dyz)/2 − dz² is +0.02, with z along the axis of Vzz. These counts move charge from anions to cations, so they compare only between sites with like neighbours, and to about 0.03 electron. A positive imbalance makes Vzz more positive, but uneven p orbitals, which aren't counted, often outweigh it.", "The gradient at Au is less sure than the known error says. Those of linear gold(I) were 11 to 38% too small, and those of square-planar gold(III) up to 1.9 mm/s off, most of all where the measured one is near zero.", "At Ba and As, a coarser mesh of k-points may change the gradient by up to a quarter, or by 0.04 × 10²¹ V/m² where it is small.", "Where the asymmetry is near 1, Vzz's sign and axis say little.", "The remaining notes are on the crystal's structure and ground state.", "Another structure of this formula, one built by analogy in space group P2_1/m, lies 36 meV per atom below the crystal."]}, "run_times": {"this_property": ["r²SCAN single point with electric field gradients (5 atoms, 3,528 k-points): 2.5 min on 4 vCPUs (Intel Xeon).", "r²SCAN single point with electric field gradients on a coarser k-mesh as a check (5 atoms, 1,690 k-points): 36 s on 4 vCPUs (Intel Xeon).", "r²SCAN single point (5 atoms, 768 k-points): 56 s on 4 vCPUs (Intel Xeon).", "Together these used 16 vCPU-minutes."]}}